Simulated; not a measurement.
{"material": "amorphous SiO₂/largely crystalline HfO₂ with an oxide layer of 50% Al and 50% La", "family": "dipole layers between amorphous silica and largely crystalline hafnia", "design": {"dopant": "Al", "codopant": "La", "share": 50}, "added_cations_1e14_per_cm2": {"Al": 3.63, "La": 3.63}, "method": "Learned potentials made this structure. NEP89 quenched the two films, and PET-MAD relaxed them, and then, with every mass set to 25 u, melted the middle of the stack at 5000 K, held it at 3200 K for 4.5 ps, cooled it to 1400 K in 9 ps and then to 100 K, and relaxed it. r²SCAN at 500 eV (PAW, Γ point, dipole correction) then relaxed it for up to 12 steps, towards 0.12 eV/Å. Atoms tagged 0 stayed where the potentials put them, and those tagged 2 moved as one body. The undoped stacks' and crystalline oxides' values were calculated beforehand in the DFT code, with the same PAW files. A threshold shift is the vacuum step of a blank, which is the same stack with a layer of HfO₂, less this stack's.", "check_against_measurements": "This method missed its check: for six elements, differences between mean shifts were 0.32 V off, where 0.25 was allowed and predicting no change gives 0.44. That supports a large change's direction, and not its size. The other quantities are unchecked. Measured with Al alone, in other stacks: +40 mV for each 10¹⁴/cm² (Suarez-Segovia et al., IEEE Electron Device Letters), and +0.12 V for 0.56 nm of its oxide (Zheng et al., IEEE Transactions on Electron Devices, 2022).", "limits": "There is no silicon channel, gate metal or fixed charge, and the layer was put at the interface by hand. The potentials have no explicit long-range electrostatics. PET-MAD's energies favour large dipoles more than r²SCAN's do, so it probably exaggerates differences between layers. The slab's free faces can set its gap. The melt's height is fixed by an assumed volume for each oxide, which the added thickness mostly repeats.", "note": "This is one small glass. Its step scatters from glass to glass by 0.6 to 1.2 V, depending on the layer, so only the mean of many is a prediction. A state's shares are as the DFT code divides it among the atoms, and another division would give other shares.", "zero_of_the_shifts": "The blank only adds HfO₂ to HfO₂, which should shift nothing, yet its vacuum step lies 0.26 ± 0.05 V from that of the stack with no layer, for an unknown cause. So the zero of these shifts is unsure by about that much, and those from the blank were mostly more negative than the measured ones.", "threshold_shift_of_all_cells_V": {"mean": -0.405, "standard_error": 0.08, "cells": 128, "mean_from_the_stack_with_no_layer": -0.14}, "r2SCAN": {"vacuum_step_hafnia_less_silica_eV": -0.643, "slab_gap_eV": 4.191, "highest_filled_state_shares": {"O": 0.94, "Si": 0.01, "Hf": 0.01, "Al": 0.04, "La": 0.01}, "lowest_empty_state_shares": {"O": 0.39, "Si": 0.0, "Hf": 0.6, "Al": 0.0, "La": 0.0}, "threshold_shift_V": -1.253, "largest_force_left_eV_per_angstrom": 0.097, "dopants": {"Al": {"effective_coordination_number": 4.03, "oxygen_bond_angstrom": 1.784, "share_of_its_oxygens_on_Si": 0.47, "share_of_its_oxygens_on_Hf": 0.4}, "La": {"effective_coordination_number": 5.51, "oxygen_bond_angstrom": 2.419, "share_of_its_oxygens_on_Si": 0.42, "share_of_its_oxygens_on_Hf": 0.58}}, "Si_O_Si_bridges": 40, "oxygens_on_one_Si": 16, "O_O_bonds": 0}, "structure_from_the_learned_potentials": {"cell_angstrom": [10.5, 10.5, 29.0], "elements": "O O O O Si Si O Si Si Si Si O O Si O O O O Si O O O Si O O O Si Si O Si Si Si Si O O O O Si O O O Si O Si O O O O Si O O O O O O Si Si O Si O O O O O Si O O O O Si O O Hf O O O O O O O O O O O O O O Hf O Hf O Hf O O Hf O O O O O Hf Hf O Hf O O O O O Hf O Hf Hf Hf O Hf O Hf O Hf O O O O O O Hf Hf Hf O Hf O O O Hf Hf Hf O O O O Hf Hf O O Al O O La O O O La Al O O O Al La O O O La Al", "tags": "11100110101111110100100100100100010101110111101110000011010011101010010111211112112221122211221212112121222222211222121212121112221211212112111211111111111111111111", "positions_angstrom": [[10.102, 2.026, 14.64], [5.695, 6.222, 20.025], [0.244, 4.545, 14.691], [1.158, 9.436, 7.283], [10.282, 9.322, 8.089], [7.248, 6.825, 12.233], [0.615, 0.675, 11.727], [3.871, 9.848, 6.597], [9.576, 3.526, 14.253], [7.702, 5.45, 6.549], [3.516, 0.354, 9.403], [1.076, 6.121, 10.864], [2.141, 1.104, 9.768], [7.052, 5.973, 19.197], [2.091, 8.514, 11.499], [9.369, 3.433, 12.632], [6.388, 6.367, 6.35], [6.54, 2.441, 16.534], [8.786, 3.986, 8.942], [4.925, 8.612, 6.427], [10.241, 4.623, 9.154], [4.45, 1.598, 8.919], [5.206, 7.167, 7.11], [8.728, 10.482, 11.371], [5.641, 7.363, 8.675], [8.546, 9.056, 5.509], [3.67, 8.754, 11.583], [4.771, 2.083, 7.406], [7.656, 3.997, 5.814], [1.146, 4.796, 9.905], [1.164, 9.407, 5.671], [3.706, 4.853, 8.006], [9.131, 0.048, 5.912], [4.692, 5.069, 9.323], [3.899, 6.18, 7.07], [8.103, 3.609, 10.336], [9.299, 10.493, 7.542], [8.094, 4.123, 11.899], [6.411, 0.258, 12.482], [4.074, 10.117, 10.742], [9.624, 7.906, 7.629], [10.203, 9.89, 11.162], [1.249, 6.802, 13.428], [7.643, 9.76, 12.347], [2.529, 9.408, 15.429], [0.422, 7.996, 5.263], [2.726, 1.903, 12.382], [6.24, 6.083, 11.155], [5.224, 6.486, 9.988], [3.931, 3.467, 7.174], [6.352, 2.299, 7.273], [4.395, 0.877, 6.362], [0.125, 0.099, 5.206], [2.744, 9.601, 5.412], [8.297, 9.539, 13.838], [1.687, 1.841, 11.148], [9.46, 7.758, 5.993], [10.256, 8.442, 11.938], [7.792, 2.586, 6.62], [8.871, 6.288, 5.773], [4.493, 7.69, 15.346], [6.689, 3.652, 12.534], [8.456, 5.728, 12.063], [8.246, 1.367, 5.63], [4.015, 9.085, 14.793], [8.867, 2.793, 7.831], [3.993, 9.05, 13.138], [2.251, 5.004, 8.704], [7.91, 5.144, 8.154], [1.017, 7.361, 11.959], [3.472, 9.816, 8.185], [0.05, 9.547, 9.634], [2.035, 2.223, 18.399], [8.943, 3.741, 18.075], [1.515, 9.444, 23.792], [5.52, 7.847, 17.867], [4.876, 2.86, 14.75], [5.765, 9.39, 19.89], [8.373, 5.692, 20.156], [6.758, 5.946, 23.794], [5.792, 0.484, 17.922], [1.55, 6.253, 16.25], [1.83, 7.694, 21.975], [9.573, 9.449, 23.742], [9.57, 5.953, 23.749], [8.361, 0.769, 18.112], [2.47, 2.049, 16.053], [5.61, 0.696, 23.363], [4.36, 4.203, 21.782], [8.202, 5.95, 22.272], [0.368, 5.992, 19.693], [4.309, 7.848, 19.616], [4.36, 0.696, 21.776], [7.086, 4.198, 21.979], [7.284, 2.63, 18.428], [7.085, 0.698, 21.978], [5.703, 2.515, 19.714], [4.316, 5.956, 23.74], [1.409, 4.159, 18.168], [3.138, 5.966, 20.062], [5.614, 4.198, 23.366], [4.568, 0.603, 19.659], [7.084, 7.698, 21.981], [4.523, 4.297, 19.427], [1.833, 0.696, 21.974], [9.612, 0.698, 21.788], [9.572, 2.448, 23.743], [6.759, 9.448, 23.794], [1.831, 4.2, 21.969], [2.948, 9.446, 22.258], [4.317, 9.449, 23.731], [9.686, 0.805, 19.674], [1.554, 9.508, 17.305], [0.368, 0.696, 23.369], [9.611, 4.2, 21.789], [5.61, 7.697, 23.367], [6.494, 4.64, 18.441], [0.368, 4.197, 23.37], [8.691, 9.422, 19.961], [0.365, 7.695, 23.373], [0.801, 0.443, 18.511], [1.514, 5.943, 23.793], [0.31, 8.111, 18.221], [1.515, 2.45, 23.786], [2.838, 8.076, 18.165], [3.191, 2.421, 20.06], [4.602, 1.493, 16.462], [2.951, 5.948, 22.261], [8.2, 9.448, 22.27], [4.317, 2.448, 23.73], [10.054, 4.105, 19.62], [6.759, 2.447, 23.79], [3.286, 0.519, 17.954], [3.252, 9.541, 20.217], [8.202, 2.447, 22.269], [9.56, 7.54, 19.63], [2.949, 2.449, 22.256], [3.833, 5.695, 17.679], [3.975, 3.152, 17.743], [9.613, 7.695, 21.788], [7.836, 7.275, 18.518], [1.836, 6.303, 18.239], [6.991, 9.297, 18.211], [4.36, 7.696, 21.778], [5.555, 5.233, 15.784], [0.371, 6.315, 14.893], [8.114, 3.702, 14.926], [4.792, 10.496, 15.133], [5.151, 2.017, 12.506], [0.157, 10.232, 16.001], [9.466, 7.182, 15.247], [0.526, 2.399, 19.88], [8.529, 0.659, 15.658], [8.057, 8.033, 14.853], [4.222, 7.447, 10.831], [6.99, 7.073, 13.799], [7.552, 9.028, 16.304], [4.994, 6.663, 16.636], [2.999, 4.368, 15.752], [8.473, 2.415, 20.182], [1.354, 3.387, 10.736], [7.367, 8.328, 11.61], [1.46, 0.751, 14.306], [6.396, 3.798, 15.294]]}, "structure_after_r2SCAN": {"cell_angstrom": [10.5, 10.5, 29.0], "elements": "O O O O Si Si O Si Si Si Si O O Si O O O O Si O O O Si O O O Si Si O Si Si Si Si O O O O Si O O O Si O Si O O O O Si O O O O O O Si Si O Si O O O O O Si O O O O Si O O Hf O O O O O O O O O O O O O O Hf O Hf O Hf O O Hf O O O O O Hf Hf O Hf O O O O O Hf O Hf Hf Hf O Hf O Hf O Hf O O O O O O Hf Hf Hf O Hf O O O Hf Hf Hf O O O O Hf Hf O O Al O O La O O O La Al O O O Al La O O O La Al", "tags": "11100110101111110100100100100100010101110111101110000011010011101010010111211112112221122211221212112121222222211222121212121112221211212112111211111111111111111111", "positions_angstrom": [[10.484, 1.72, 14.242], [5.98, 5.778, 19.68], [0.593, 4.264, 14.385], [1.158, 9.436, 7.283], [10.282, 9.322, 8.089], [7.29, 6.745, 12.115], [0.629, 0.682, 11.642], [3.871, 9.848, 6.597], [9.92, 3.23, 14.007], [7.702, 5.45, 6.549], [3.507, 0.35, 9.386], [1.109, 6.182, 10.768], [2.132, 1.104, 9.703], [7.33, 5.539, 18.833], [2.14, 8.604, 11.521], [9.56, 3.354, 12.404], [6.388, 6.367, 6.35], [6.825, 2.026, 16.13], [8.786, 3.986, 8.942], [4.925, 8.612, 6.427], [10.233, 4.591, 9.21], [4.45, 1.598, 8.919], [5.206, 7.167, 7.11], [8.738, 10.418, 11.224], [5.641, 7.363, 8.675], [8.546, 9.056, 5.509], [3.74, 8.688, 11.485], [4.771, 2.083, 7.406], [7.656, 3.997, 5.814], [1.162, 4.804, 9.905], [1.164, 9.407, 5.671], [3.706, 4.853, 8.006], [9.131, 0.048, 5.912], [4.728, 5.013, 9.283], [3.899, 6.18, 7.07], [8.02, 3.559, 10.303], [9.299, 10.493, 7.542], [8.213, 4.059, 11.869], [6.465, 0.167, 12.379], [4.124, 10.093, 10.69], [9.624, 7.906, 7.629], [10.24, 9.882, 11.112], [1.415, 6.752, 13.301], [7.682, 9.654, 12.21], [2.823, 8.996, 15.232], [0.422, 7.996, 5.263], [2.854, 1.818, 12.237], [6.179, 6.01, 11.151], [5.219, 6.437, 9.946], [3.931, 3.467, 7.174], [6.352, 2.299, 7.273], [4.395, 0.877, 6.362], [0.125, 0.099, 5.206], [2.744, 9.601, 5.412], [8.422, 9.366, 13.635], [1.714, 1.842, 11.099], [9.46, 7.758, 5.993], [10.317, 8.443, 11.905], [7.792, 2.586, 6.62], [8.871, 6.288, 5.773], [4.636, 7.148, 15.018], [6.902, 3.596, 12.734], [8.508, 5.67, 11.882], [8.246, 1.367, 5.63], [4.302, 8.638, 14.637], [8.867, 2.793, 7.831], [4.243, 8.834, 12.991], [2.251, 5.004, 8.704], [7.91, 5.144, 8.154], [1.089, 7.38, 11.894], [3.472, 9.816, 8.185], [0.132, 9.505, 9.611], [2.311, 1.798, 18.081], [9.226, 3.217, 17.718], [1.785, 8.996, 23.46], [5.827, 7.414, 17.504], [5.099, 2.389, 14.386], [6.017, 8.962, 19.561], [8.628, 5.228, 19.81], [7.027, 5.497, 23.463], [6.137, 0.212, 17.719], [1.794, 5.899, 16.005], [2.099, 7.245, 21.644], [9.842, 9.0, 23.411], [9.839, 5.505, 23.418], [8.653, 0.345, 17.819], [2.765, 1.619, 15.747], [5.88, 0.248, 23.032], [4.63, 3.755, 21.45], [8.472, 5.501, 21.941], [0.608, 5.538, 19.356], [4.612, 7.419, 19.275], [4.629, 0.248, 21.445], [7.355, 3.75, 21.647], [7.493, 2.175, 18.102], [7.354, 0.249, 21.647], [5.977, 2.147, 19.462], [4.585, 5.508, 23.408], [1.718, 3.727, 17.812], [3.411, 5.517, 19.744], [5.883, 3.749, 23.035], [4.82, 0.196, 19.356], [7.353, 7.249, 21.65], [4.814, 3.873, 19.112], [2.102, 0.248, 21.643], [9.882, 0.249, 21.457], [9.841, 1.999, 23.412], [7.028, 8.999, 23.463], [2.1, 3.752, 21.638], [3.217, 8.997, 21.927], [4.586, 9.0, 23.4], [9.97, 0.391, 19.365], [1.865, 9.09, 17.067], [0.637, 0.247, 23.038], [9.881, 3.752, 21.458], [5.879, 7.248, 23.036], [6.781, 4.205, 18.076], [0.638, 3.748, 23.039], [8.948, 8.99, 19.636], [0.635, 7.246, 23.042], [1.091, 0.03, 18.235], [1.784, 5.494, 23.461], [0.613, 7.706, 17.971], [1.784, 2.001, 23.454], [3.14, 7.631, 17.861], [3.456, 1.964, 19.743], [4.912, 1.082, 16.151], [3.22, 5.499, 21.93], [8.47, 8.999, 21.939], [4.587, 2.0, 23.399], [10.285, 3.657, 19.273], [7.028, 1.999, 23.459], [3.58, 0.084, 17.645], [3.513, 9.101, 19.887], [8.472, 1.999, 21.938], [9.828, 7.1, 19.31], [3.219, 2.001, 21.925], [4.125, 5.256, 17.364], [4.28, 2.699, 17.441], [9.882, 7.246, 21.457], [8.122, 6.853, 18.192], [2.116, 5.868, 17.967], [7.301, 8.93, 17.947], [4.629, 7.248, 21.447], [5.813, 4.762, 15.418], [0.611, 6.024, 14.692], [8.512, 3.298, 14.786], [5.196, 9.906, 15.114], [5.279, 1.951, 12.127], [0.468, 9.885, 15.737], [9.648, 6.829, 14.955], [0.794, 1.99, 19.559], [8.87, 0.456, 15.426], [8.315, 7.822, 14.644], [4.113, 7.354, 10.684], [7.107, 6.965, 13.679], [7.902, 8.768, 16.083], [5.289, 6.192, 16.3], [3.257, 3.949, 15.473], [8.728, 1.984, 19.851], [1.431, 3.406, 10.732], [7.367, 8.238, 11.451], [1.768, 0.278, 14.056], [6.716, 3.403, 14.788]]}, "run_times": ["melt and quench of 2 cells with the learned potential PET-MAD, 64 runs (164 atoms): 2,289 to 4,539 s each on 4 vCPUs (AMD EPYC, Intel Xeon).", "r²SCAN relaxation, 128 runs (164 atoms): 127 to 995 s each on 16 vCPUs (AMD EPYC, Intel Xeon).", "HSE06 single point, 4 runs (164 atoms): 463 to 758 s each on 16 vCPUs (AMD EPYC)."]}